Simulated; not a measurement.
{"formula": "Cs2RbBiF6", "space_group": "Fm-3m", "property": "Seebeck coefficient against doping and temperature", "of": {"carriers": "electrons"}, "method": {"name": "Boltzmann equation at a constant relaxation time, on HSE06's bands with spin–orbit coupling, as our own script fitted them to its levels and r²SCAN's", "program": "The DFT code and BoltzTraP2 26.3.1", "known_error": "In our only tests with gaps over 1 eV in r²SCAN, on three oxides and TiCoSb, whose gaps reach 2.2 eV, it fell short of all 14 measured coefficients, typically by a third."}, "notes": ["BoltzTraP2 interpolated the bands from 19 k-points that symmetry leaves distinct, and misses further points near the edges by about 1 meV.", "Each mass is that of one parabolic band with as many electrons and the same conductivity or Seebeck coefficient.", "While one sign of carrier conducts, the coefficient depends on how the relaxation time changes with energy, and not on its length. The second set of values has scattering in proportion to the density of states, which in doped crystals missed measurements by more, nearly always falling short, and sometimes had the wrong sign.", "The highest power factor is sought among the dopings of 10¹⁷ to 10²¹ per cm³ that give the coefficient the carriers' own sign, and leave the Fermi level within 0.5 eV of the gap.", "Doping only moves the Fermi level in the static crystal's bands, which is crude at 10²¹ per cm³. Phonon drag and polarons are left out, and whether the crystal can be so doped or so heated isn't calculated.", "The remaining notes are on the crystal's structure and ground state.", "A real form can lie above another if it is made at high pressure or temperature. DFT can also misrank two forms, as r²SCAN puts rutile above anatase, and hcp Co above bcc.", "Without spin–orbit coupling, the gap in r²SCAN of a compound of Pb, Bi or Po can be far wider than the real one, as it is in PbTe and Bi₂Te₃.", "With spin–orbit coupling a gap in r²SCAN is usually too narrow, so it needn't be nearer the real one than the gap without."], "caution": "Some of these results are doubtful; see the notes after them.", "structure": {"cell": {"a": 9.813}, "sites": [["Cs", "8c", 0.25, 0.25, 0.25], ["Rb", "4a", 0, 0, 0], ["Bi", "4b", 0.5, 0.5, 0.5], ["F", "24e", 0.2703, 0, 0]], "relaxed_in": "r²SCAN", "starting_structure": "a measured one from the Crystallography Open Database"}, "values": {"net_doping_per_cm3": [1e+18, 1e+19, 1e+20, 1e+21], "seebeck_coefficient_microvolt_per_K": {"300 K": [-782, -584, -384, -176], "600 K": [-793, -594, -395, -187], "900 K": [-792, -594, -394, -186]}, "seebeck_coefficient_with_scattering_by_density_of_states_microvolt_per_K": {"300 K": [-801, -603, -403, -194], "600 K": [-804, -606, -407, -198], "900 K": [-800, -601, -402, -194]}, "conductivity_over_relaxation_time_1e18_per_ohm_m_s": {"300 K": [0.0049, 0.049, 0.5, 5.1], "600 K": [0.0047, 0.047, 0.47, 4.5], "900 K": [0.004, 0.04, 0.39, 3.7]}, "fermi_level_above_the_conduction_band_bottom_eV": {"300 K": [-0.19, -0.13, -0.07, 0.0], "600 K": [-0.4, -0.28, -0.16, -0.03], "900 K": [-0.62, -0.44, -0.27, -0.07]}, "conductivity_mass_in_electron_masses": {"300 K": [5.7, 5.7, 5.7, 5.5], "600 K": [6.0, 6.0, 6.1, 6.2], "900 K": [7.1, 7.1, 7.1, 7.5]}, "seebeck_mass_in_electron_masses": {"300 K": [9.4, 9.3, 9.2, 7.8], "600 K": [5.1, 5.1, 5.0, 4.3], "900 K": [3.4, 3.4, 3.3, 2.8]}, "highest_power_factor_over_relaxation_time_1e10_W_per_m_K2_s": {"300 K": 16, "600 K": 16, "900 K": 13}, "doping_at_that_power_factor_per_cm3": {"300 K": 9e+20, "600 K": 9e+20, "900 K": 9e+20}, "seebeck_coefficient_at_that_power_factor_microvolt_per_K": {"300 K": -184, "600 K": -198, "900 K": -201}, "gap_of_these_bands_eV": 5.34}, "ground_state": {"method": "r²SCAN", "program": "dft", "energy_above_hull_meV_per_atom": 19, "magnetic_order": "none"}, "notes_on_the_results": {"notes": ["The electrons are so heavy that they may hop rather than move in bands, which the calculation assumes.", "The bands are r²SCAN's, corrected by a fit to HSE06's own levels at 20 k-points. Near the edges the fit misses a point that is left out of it by about 1 meV, on average.", "The bands have a gap of 5.34 eV, against a gap of 4.47 eV in r²SCAN with spin–orbit coupling.", "Within 0.3 eV of their bottom, the conduction bands have minima at a point near k = (0.24, 0.24, 0.24) (one valley). Here k is in the reciprocal axes of the conventional cell. Valleys with a barrier of under 15 meV between them count as one.", "The remaining notes are on the crystal's structure and ground state.", "The crystal lies 19 meV per atom above another structure of this formula, one from Alexandria in space group P2_1/c."]}, "run_times": {"this_property": ["r²SCAN+SOC single point with band energies, 2 runs (10 atoms, 4×4×4 k-mesh): 11 s (bands at 16 k-points) and 15 s (bands at 39 k-points) on 16 vCPUs (AMD EPYC).", "r²SCAN+SOC single point with band energies (10 atoms, 4×4×4 k-mesh, bands at 3 k-points): 11 s on 4 vCPUs (AMD EPYC).", "Gaussian-process model of a hybrid's correction to the bands, 3 runs: 1 to 2 s each on 4 vCPUs (Intel Xeon), summing to 4 s.", "HSE06+SOC single point with band energies (10 atoms, 16 k-points, bands at 17 k-points, light settings): 65 s on 16 vCPUs (AMD EPYC).", "BoltzTraP2, band interpolation and Boltzmann transport (10 atoms, 3 bands, 19 irreducible k-points): 5 s on 4 vCPUs (Intel Xeon).", "BoltzTraP2, band interpolation and search for valleys (10 atoms, 3 bands, 19 irreducible k-points): 2 s on 4 vCPUs (Intel Xeon).", "Together these used 26 vCPU-minutes."]}}